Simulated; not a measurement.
{"formula": "SiC", "space_group": "P6_3mc", "property": "a dopant's or impurity's charge states, levels and formation energy", "of": {"defect": "Ag on C's site", "site": ["C", "2b", "1/3", "2/3", 0.4381]}, "series": ["Guests on C's site in SiC (P6_3mc)", "Ag on C's site in different crystals"], "results": {"r²SCAN": {"method": {"name": "r²SCAN supercell at one k-point, searched from several starting structures in PBEsol, corrected for its size, and set against HSE06's band edges, with the energies of the states that are stable or nearly so from a larger supercell of 184 atoms", "program": "VASP 6.6.1 for the supercells and the alignment of the band edges, and our DFT code for the host's permittivities, gap in HSE06 and competing phases, with our own scripts for the search, the relaxations and the size correction", "known_error": "As it's run here, against 33 measured levels of 4d and 5d metals on a site (21 in Si or Ge), this method was 0.18 eV off on average, or 14% of the gap (35% at worst), and mostly too high, where guessing mid-gap is 26% off. Any that it didn't find in the gap (5) count as at its edge. That passed our mark. The tests of the method as it's run here weren't blind: the calculation, and our rules for which values count, were refined after results on those cases had been seen, though nothing was fitted to them. Formation energies were checked only for 8 interstitial 3d metals in Si, and were 0.43 eV (16%) from measured ones on average, and mostly too low.", "formation_energies": "They are VASP's, all lowered by 0.04 eV, which is our DFT code's difference from it on single points at a charge of +2, each with its own elements. That is because VASP's PAW files here are lighter."}, "values": {"host_band_gap_in_HSE06_eV": 3.14, "stable_charges": null, "transition_levels": [{"charges": "+3/+2", "above_valence_band_eV": 1.18, "below_conduction_band_eV": 1.96}, {"charges": "+2/+1", "above_valence_band_eV": 1.76, "below_conduction_band_eV": 1.38}, {"charges": "+1/0", "above_valence_band_eV": null, "below_conduction_band_eV": null}, {"charges": "0/-1", "above_valence_band_eV": null, "below_conduction_band_eV": null}], "formation_energy_with_fermi_level_at_valence_band_top_eV": {"+3": 2.92, "+2": 4.09, "+1": 5.85, "0": null, "-1": 11.08, "-2": 14.59}, "formation_energy_with_fermi_level_in_mid_gap_eV": null, "growth_for_these_energies": {"favours_the_defect": "most", "chemical_potentials_from_elements_at_0_K_eV": {"Ag": 0.0, "C": -0.59}, "in_equilibrium_with": ["elemental Ag", "elemental Si"]}, "unpaired_electrons": {"+3": 0, "+2": 1, "+1": null, "0": 1, "-1": 0}, "capture_of_a_carrier": {"charge_before": 1, "captures": "hole", "zero_phonon_line_eV": 1.76, "relaxation_energy_eV": 0.25, "mean_phonon_energy_meV": 74, "huang_rhys_factor": null, "classical_barrier_to_nonradiative_capture_eV": 2.28, "emission_peak_if_radiative_eV": 1.51, "emission_width_at_300_K_eV": 0.34}}, "bader_charges": {"method": "Bader's partition of r²SCAN's density in our DFT code, on VASP's structures and spins, in units of e. They are usually much smaller than formal charges.", "by_the_cell's_charge": {"+3": {"guest": -0.75, "atom_that_it_replaces": -2.89, "nearest_neighbours": [{"element": "Si", "count": 4, "mean_charge": 2.72, "in_the_perfect_crystal": 2.89}]}, "+2": {"guest": -0.95, "atom_that_it_replaces": -2.89, "nearest_neighbours": [{"element": "Si", "count": 4, "mean_charge": 2.65, "in_the_perfect_crystal": 2.89}]}, "+1": {"guest": -1.17, "atom_that_it_replaces": -2.89, "nearest_neighbours": [{"element": "Si", "count": 4, "mean_charge": 2.59, "in_the_perfect_crystal": 2.89}]}, "−1": {"guest": -1.0, "atom_that_it_replaces": -2.89, "nearest_neighbours": [{"element": "Si", "count": 4, "mean_charge": 2.32, "in_the_perfect_crystal": 2.89}]}}}, "second_code": {"method": "Our DFT code repeated the stable states in r²SCAN as single points on VASP's structures and spins, with its own PAW files and its own energies of the elements. It then searched each for a lower electronic state, with the spin free and the atoms held. The structures, the band edges, any change in a larger supercell and any hydrogen-like estimate are taken from the first calculation, so those aren't checked. For a localised carrier only the closed shell at its structure was repeated, since its energy is taken from that.", "levels_above_valence_band": {"(+3/+2)": {"VASP_eV": 1.18, "dft_eV": 1.2, "difference_as_percent_of_the_gap": 0.7}, "(+2/+1)": {"VASP_eV": 1.76, "dft_eV": 1.77, "difference_as_percent_of_the_gap": 0.3}}, "search_by_charge": {"+3": "It found no state more than 0.05 eV lower.", "+2": "It found no state more than 0.05 eV lower.", "+1": "It found no state more than 0.05 eV lower.", "−1": "It found no state more than 0.05 eV lower."}}, "g0w0": {"method": "Our DFT code ran G₀W₀ from r²SCAN, without spin–orbit coupling, on the host's own cell, with a k-mesh of 6×6×2, and on the defect's closed shells, with the supercell's 96 sites and one k-point. A closed shell's quasiparticle gives the level with the atoms held, and our own code corrects that for the cell's size, taking its charge as a point. VASP's energy of the relaxation that follows is added where an electron leaves, and subtracted where one arrives. A level that takes several electrons at once is the mean of its steps. These levels weren't converged in the cell's size or checked against measurements, and a d or f level can depend strongly on the functional from which G₀W₀ starts.", "host's_gap_eV": 3.47, "levels": {"(+3/+2)": {"r²SCAN's_level_as_percent_of_HSE06's_gap": 37, "G₀W₀'s_level_above_its_valence_band_eV": 1.16, "as_percent_of_its_gap": 33, "steps": [{"from_charge": 3, "to_charge": 2, "G₀W₀'s_level_with_the_atoms_held_eV": 1.37, "r²SCAN's_relaxation_energy_eV": 0.26, "change_in_a_larger_supercell_eV": 0.04}]}, "(+2/+1)": {"r²SCAN's_level_as_percent_of_HSE06's_gap": 56, "G₀W₀'s_level_above_its_valence_band_eV": 1.77, "as_percent_of_its_gap": 51, "steps": [{"from_charge": 1, "to_charge": 2, "G₀W₀'s_level_with_the_atoms_held_eV": 1.46, "r²SCAN's_relaxation_energy_eV": 0.25, "change_in_a_larger_supercell_eV": 0.06}]}}}}, "HSE06": {"method": {"name": "HSE06 supercell at one k-point, with the atoms relaxed from where r²SCAN left them after a search in PBEsol, and corrected for its size, with r²SCAN's changes of energy in a larger supercell of 184 atoms", "program": "Our DFT code, after the semilocal runs in VASP 6.6.1, with our own scripts for the search, the relaxations and the size correction", "known_error": "As it's run here, against 33 measured levels of 4d and 5d metals on a site (21 in Si or Ge), this method was 0.12 eV off on average, or 10% of the gap (32% at worst), and mostly too high, where guessing mid-gap is 26% off. Any that it didn't find in the gap (6) count as at its edge. That passed our mark. The tests of the method as it's run here weren't blind: the calculation, and our rules for which values count, were refined after results on those cases had been seen, though nothing was fitted to them."}, "values": {"host_band_gap_eV": 3.14, "stable_charges": [3, 2, 1, 0, -1], "further_charges_may_be_stable": true, "transition_levels": [{"charges": "+3/+2", "above_valence_band_eV": 1.1, "below_conduction_band_eV": 2.04}, {"charges": "+2/+1", "above_valence_band_eV": 1.63, "below_conduction_band_eV": 1.51}, {"charges": "+1/0", "above_valence_band_eV": 2.31, "below_conduction_band_eV": 0.83}, {"charges": "0/-1", "above_valence_band_eV": 2.73, "below_conduction_band_eV": 0.41}], "capture_of_a_carrier": {"charge_before": 1, "captures": "hole", "zero_phonon_line_eV": 1.63, "relaxation_energy_eV": 0.26, "mean_phonon_energy_meV": 75, "huang_rhys_factor": null, "classical_barrier_to_nonradiative_capture_eV": 1.82, "emission_peak_if_radiative_eV": 1.37, "emission_width_at_300_K_eV": 0.35}}}, "DD-RSH-CAM": {"method": {"name": "DD-RSH-CAM supercell at one k-point, with the atoms relaxed from where r²SCAN left them after a search in PBEsol, and corrected for its size, with r²SCAN's changes of energy in a larger supercell of 184 atoms", "program": "Our DFT code, after the semilocal runs in VASP 6.6.1, with our own scripts for the search, the relaxations and the size correction", "known_error": "As it's run here, against 31 measured levels of 4d and 5d metals on a site (21 in Si or Ge), this method was 0.17 eV off on average, or 13% of the gap (32% at worst), and mostly too high, where guessing mid-gap is 25% off. Any that it didn't find in the gap (6) count as at its edge. That passed our mark. It gave no value for 2 more. The tests of the method as it's run here weren't blind: the calculation, and our rules for which values count, were refined after results on those cases had been seen, though nothing was fitted to them."}, "values": {"host_band_gap_eV": 3.34, "stable_charges": [3, 2, 1, 0, -1], "further_charges_may_be_stable": true, "transition_levels": [{"charges": "+3/+2", "above_valence_band_eV": 1.27, "below_conduction_band_eV": 2.07}, {"charges": "+2/+1", "above_valence_band_eV": 1.81, "below_conduction_band_eV": 1.53}, {"charges": "+1/0", "above_valence_band_eV": 2.4, "below_conduction_band_eV": 0.94}, {"charges": "0/-1", "above_valence_band_eV": 2.87, "below_conduction_band_eV": 0.47}], "capture_of_a_carrier": {"charge_before": 1, "captures": "hole", "zero_phonon_line_eV": 1.81, "relaxation_energy_eV": 0.24, "mean_phonon_energy_meV": 73, "huang_rhys_factor": null, "classical_barrier_to_nonradiative_capture_eV": 2.51, "emission_peak_if_radiative_eV": 1.56, "emission_width_at_300_K_eV": 0.33}}}}, "agreement": "The functionals HSE06 and DD-RSH-CAM agree that this defect can turn positive (a donor level) or negative (an acceptor level), and that it is stable at a charge of +3, +2, +1, 0 and −1. A level counts here however deep it is, and needn't dope the crystal. Further charges may be stable in each. The defect has no settled list of charges in r²SCAN. Of the levels that can be compared, (+2/+1) differs most: r²SCAN, HSE06 and DD-RSH-CAM put it 56%, 52% and 54% of the way up their gaps, and differ by 4% of the gap. Levels that aren't settled in r²SCAN are left out of this comparison, and may differ more. These results aren't independent: the hybrids start from r²SCAN's structures and spins, or from each other's, and try no other charge, and r²SCAN takes HSE06's band edges.", "formation_energy_from_the_elements_in_mid_gap": {"about": "The guest comes from its element at 0 K, and any atom that it replaces returns to its own, so no compound limits their chemical potentials. The Fermi level is in the middle of HSE06's gap, and each method has its own lowest charge there. The elements have r²SCAN's structures and magnetic orders in each method, but for weak moments and moves worth under 0.05 eV, and any change that r²SCAN found in a larger supercell is added in each. Unless it's noted otherwise, the r²SCAN and rev-vdW-DF2 values are VASP's, shifted by our DFT code's difference from it on single points in r²SCAN. The HSE06 value comes from the same code and supercells as its levels, with no dispersion forces. The rev-vdW-DF2 value comes from single points in VASP on r²SCAN's structures and spins, at each charge within 0.5 eV of the lowest in r²SCAN. HSE06's and rev-vdW-DF2's formation energies haven't been checked against measurements.", "r²SCAN": {"no_value": "It isn't settled in this method."}, "HSE06": {"program": "our DFT code", "charge": 2, "energy_eV": 8.13, "by_charge_with_fermi_level_at_valence_band_top_eV": {"+3": 3.9, "+2": 4.99, "+1": 6.62, "0": 8.93, "−1": 11.65}}, "rev-vdW-DF2": {"no_value": "It isn't settled in this method."}}, "explaining_quantities": {"about": "These are for the first supercell, and the charges that came out stable, except those whose energy is only an estimate. Each functional relaxes from the last one's structure, and stops once it's predicted to gain under 8 meV more (16 in r²SCAN, after its first step), so distances may be a few hundredths of an Å off its own minimum, or still the last one's. One k-point can split bonds that should be equal, by as much as 6% for a soft centre in a narrow gap, and so a splitting of that size doesn't show a real distortion. A guest's move off its site may be false too. Orbitals are Kohn–Sham ones at the supercell's one k-point, which misses the band edges, and count from that functional's own valence-band top with no correction for the cell's charge, so they aren't transition levels. The nearest atoms needn't all be bonded.", "host_band_edges_on_r²SCAN's_structure_with_the_mean_potentials_aligned": {"r²SCAN": {"valence_band_top_eV": 0.0, "conduction_band_bottom_eV": 2.61}, "HSE06": {"valence_band_top_eV": -0.48, "conduction_band_bottom_eV": 2.66}}, "host_static_permittivity_in_r²SCAN_principal_values": [9.8, 9.8, 10.4], "r²SCAN": {"moments_and_shares": "within VASP's atomic spheres", "nearest_atoms_of_the_replaced_atom_Å": {"Si": [1.88, 1.88, 1.88, 1.89]}, "by_charge": {"+3": {"is_settled": false, "no_atom_moved_in_this_functional": true, "nearest_atoms_Å": {"Si": [2.31, 2.31, 2.31, 2.31]}, "guest_off_its_site_Å": 0.05, "largest_move_of_a_host_atom_Å": 0.47, "the_cell's_moment_μB": 0, "highest_filled_orbital": {"eV": -0.35, "percent_on_the_guest": 1}, "lowest_empty_orbital": {"eV": 1.58, "percent_on_the_guest": 26}}, "+2": {"is_settled": false, "nearest_atoms_Å": {"Si": [2.27, 2.28, 2.29, 2.31]}, "guest_off_its_site_Å": 0.18, "largest_move_of_a_host_atom_Å": 0.55, "the_cell's_moment_μB": 1, "moment_on_the_guest_μB": 0.12, "highest_filled_orbital": {"eV": 1.27, "percent_on_the_guest": 25}, "lowest_empty_orbital": {"eV": 1.87, "percent_on_the_guest": 26}}, "+1": {"is_settled": false, "nearest_atoms_Å": {"Si": [2.23, 2.23, 2.3, 2.31]}, "guest_off_its_site_Å": 0.33, "largest_move_of_a_host_atom_Å": 0.58, "the_cell's_moment_μB": 0, "highest_filled_orbital": {"eV": 1.53, "percent_on_the_guest": 26}, "lowest_empty_orbital": {"eV": 2.18, "percent_on_the_guest": 30}}, "0": {"is_settled": false, "nearest_atoms_Å": {"Si": [2.29, 2.29, 2.3, 2.33], "C": [2.67]}, "guest_off_its_site_Å": 0.43, "largest_move_of_a_host_atom_Å": 0.82, "percent_of_the_trapped_carrier_on_the_guest": 31}, "-1": {"is_settled": false, "nearest_atoms_Å": {"Si": [2.28, 2.28, 2.28, 2.33]}, "guest_off_its_site_Å": 0.34, "largest_move_of_a_host_atom_Å": 0.77, "the_cell's_moment_μB": 0, "highest_filled_orbital": {"eV": 2.01, "percent_on_the_guest": 29}, "lowest_empty_orbital": {"eV": 2.68, "percent_on_the_guest": 32}}}}, "HSE06": {"moments_and_shares": "Hirshfeld's and Voronoi's, in our DFT code", "nearest_atoms_of_the_replaced_atom_Å": {"Si": [1.88, 1.88, 1.88, 1.89]}, "by_charge": {"+3": {"nearest_atoms_Å": {"Si": [2.32, 2.33, 2.33, 2.33]}, "guest_off_its_site_Å": 0.06, "largest_move_of_a_host_atom_Å": 0.49, "the_cell's_moment_μB": 0, "highest_filled_orbital": {"eV": -0.36, "percent_on_the_guest": 1}, "lowest_empty_orbital": {"eV": 2.16, "percent_on_the_guest": 13}}, "+2": {"nearest_atoms_Å": {"Si": [2.28, 2.3, 2.3, 2.32]}, "guest_off_its_site_Å": 0.2, "largest_move_of_a_host_atom_Å": 0.57, "the_cell's_moment_μB": 1, "moment_on_the_guest_μB": 0.15, "highest_filled_orbital": {"eV": 1.48, "percent_on_the_guest": 14}, "lowest_empty_orbital": {"eV": 2.4, "percent_on_the_guest": 13}}, "+1": {"nearest_atoms_Å": {"Si": [2.22, 2.23, 2.32, 2.33]}, "guest_off_its_site_Å": 0.35, "largest_move_of_a_host_atom_Å": 0.57, "the_cell's_moment_μB": 0, "highest_filled_orbital": {"eV": 1.71, "percent_on_the_guest": 14}, "lowest_empty_orbital": {"eV": 2.76, "percent_on_the_guest": 15}}, "0": {"nearest_atoms_Å": {"Si": [2.31, 2.32, 2.33, 2.33], "C": [2.74, 2.78]}, "guest_off_its_site_Å": 0.45, "largest_move_of_a_host_atom_Å": 0.86, "the_cell's_moment_μB": 1, "moment_on_the_guest_μB": 0.17, "highest_filled_orbital": {"eV": 2.01, "percent_on_the_guest": 13}, "lowest_empty_orbital": {"eV": 2.78, "percent_on_the_guest": 13}}, "-1": {"nearest_atoms_Å": {"Si": [2.28, 2.29, 2.29, 2.33], "C": [2.83]}, "guest_off_its_site_Å": 0.36, "largest_move_of_a_host_atom_Å": 0.79, "the_cell's_moment_μB": 0, "highest_filled_orbital": {"eV": 2.17, "percent_on_the_guest": 15}, "lowest_empty_orbital": {"eV": 3.3, "percent_on_the_guest": 17}}}}, "DD-RSH-CAM": {"moments_and_shares": "Hirshfeld's and Voronoi's, in our DFT code", "nearest_atoms_of_the_replaced_atom_Å": {"Si": [1.88, 1.88, 1.88, 1.89]}, "by_charge": {"+3": {"nearest_atoms_Å": {"Si": [2.33, 2.33, 2.33, 2.34]}, "guest_off_its_site_Å": 0.06, "largest_move_of_a_host_atom_Å": 0.49, "the_cell's_moment_μB": 0, "highest_filled_orbital": {"eV": -0.36, "percent_on_the_guest": 1}, "lowest_empty_orbital": {"eV": 2.45, "percent_on_the_guest": 12}}, "+2": {"nearest_atoms_Å": {"Si": [2.29, 2.31, 2.31, 2.33]}, "guest_off_its_site_Å": 0.21, "largest_move_of_a_host_atom_Å": 0.58, "the_cell's_moment_μB": 1, "moment_on_the_guest_μB": 0.14, "highest_filled_orbital": {"eV": 1.53, "percent_on_the_guest": 13}, "lowest_empty_orbital": {"eV": 2.69, "percent_on_the_guest": 12}}, "+1": {"nearest_atoms_Å": {"Si": [2.24, 2.24, 2.32, 2.34]}, "guest_off_its_site_Å": 0.34, "largest_move_of_a_host_atom_Å": 0.58, "the_cell's_moment_μB": 0, "highest_filled_orbital": {"eV": 1.76, "percent_on_the_guest": 13}, "lowest_empty_orbital": {"eV": 3.03, "percent_on_the_guest": 14}}, "0": {"nearest_atoms_Å": {"Si": [2.32, 2.33, 2.33, 2.34], "C": [2.74, 2.78]}, "guest_off_its_site_Å": 0.44, "largest_move_of_a_host_atom_Å": 0.86, "the_cell's_moment_μB": 1, "moment_on_the_guest_μB": 0.16, "highest_filled_orbital": {"eV": 2.03, "percent_on_the_guest": 12}, "lowest_empty_orbital": {"eV": 3.05, "percent_on_the_guest": 12}}, "-1": {"nearest_atoms_Å": {"Si": [2.29, 2.3, 2.31, 2.33], "C": [2.83]}, "guest_off_its_site_Å": 0.37, "largest_move_of_a_host_atom_Å": 0.8, "the_cell's_moment_μB": 0, "highest_filled_orbital": {"eV": 2.19, "percent_on_the_guest": 14}, "lowest_empty_orbital": {"eV": 3.58, "percent_on_the_guest": 16}}}}}, "structure": {"host": {"relaxed_in": "r²SCAN", "relaxed_by": "our DFT code", "cell": {"a": 3.078, "c": 10.077}, "sites": [["Si", "2a", 0, 0, 0], ["Si", "2b", "1/3", "2/3", 0.2501], ["C", "2a", 0, 0, 0.1874], ["C", "2b", "1/3", "2/3", 0.4381]], "starting_structure": "a calculated one from the Alexandria database"}, "defect_in_r²SCAN": {"supercell_vectors_Å": [[0.0, 0.0, 10.077], [9.233, 5.331, 0.0], [0.0, 10.662, 0.0]], "the_16_nearest_atoms_from_the_guest_by_charge_Å": {"+3, not settled": [["Si", -1.86, 1.08, 0.82], ["Si", 1.88, 1.07, 0.82], ["Si", 0.02, -2.16, 0.82], ["Si", 0.01, 0.0, -2.31], ["C", -1.56, 0.9, -2.51], ["C", 0.01, -1.82, -2.51], ["C", 1.58, 0.9, -2.52], ["C", -3.11, -0.01, 0.04], ["C", -1.54, 2.7, 0.04], ["C", -1.55, -2.7, 0.04], ["C", 1.57, 2.7, 0.04], ["C", 1.58, -2.7, 0.04], ["C", 3.13, -0.01, 0.04], ["C", -1.54, 0.89, 2.61], ["C", 0.01, -1.8, 2.61], ["C", 1.57, 0.89, 2.61]], "+2, not settled": [["Si", 0.07, 0.03, -2.27], ["Si", -1.77, 1.08, 0.97], ["Si", 0.05, -2.07, 0.96], ["Si", 1.83, 1.05, 0.93], ["C", -1.53, 0.94, -2.42], ["C", 0.06, -1.81, -2.42], ["C", -3.05, 0.02, 0.17], ["C", -1.5, -2.67, 0.17], ["C", 1.66, 0.95, -2.44], ["C", -1.5, 2.71, 0.17], ["C", 1.6, -2.66, 0.17], ["C", 1.6, 2.71, 0.16], ["C", 3.15, 0.02, 0.16], ["C", -1.52, 0.93, 2.76], ["C", 0.05, -1.79, 2.76], ["C", 1.61, 0.92, 2.73]], "+1, not settled": [["Si", 0.04, 0.4, -2.19], ["Si", -0.02, -1.97, 1.05], ["Si", 1.71, 1.31, 0.82], ["Si", -1.71, 1.29, 0.87], ["C", 1.56, -2.39, 0.13], ["C", 0.01, -1.49, -2.44], ["C", -1.58, -2.42, 0.13], ["C", -3.09, 0.3, 0.12], ["C", 3.1, 0.3, 0.11], ["C", -1.58, 1.24, -2.49], ["C", 0.0, -1.55, 2.81], ["C", 1.63, 1.26, -2.51], ["C", 1.55, 1.19, 2.65], ["Si", 1.54, -2.36, -1.77], ["Si", -1.53, -2.36, -1.77], ["C", -1.56, 1.19, 2.7]], "0, not settled": [["Si", 1.64, 1.45, 0.67], ["Si", -0.17, 0.42, -2.25], ["Si", -0.17, -2.13, 0.84], ["Si", -1.8, 1.36, 0.59], ["C", 1.44, -2.24, -0.12], ["C", -0.13, -1.39, 2.56], ["C", -1.76, -2.33, -0.11], ["C", -0.14, -1.41, -2.66], ["C", 3.01, 0.42, -0.08], ["C", 1.46, 1.32, 2.51], ["C", -1.67, 1.29, 2.45], ["C", -3.23, 0.4, -0.09], ["C", 1.43, 1.31, -2.64], ["Si", 2.96, -1.36, 0.55], ["Si", 1.4, -2.26, -2.0], ["Si", 1.42, -0.48, 3.08]], "-1, not settled": [["Si", -0.38, -2.13, 0.72], ["Si", -2.03, 0.76, 0.71], ["Si", -0.27, -0.12, -2.26], ["Si", 1.87, 1.11, 0.84], ["C", 2.85, -0.19, -0.1], ["C", 1.24, 2.61, -0.09], ["C", 1.24, 0.74, 2.58], ["C", 1.21, -2.81, -0.04], ["C", -1.85, 2.49, -0.04], ["C", 1.32, 0.79, -2.7], ["C", -0.32, -1.98, 2.56], ["C", -1.89, 0.75, 2.55], ["C", -0.3, -1.96, -2.64], ["C", -1.88, 0.77, -2.65], ["Si", 2.76, -1.92, 0.57], ["Si", 2.79, -0.13, -1.98]]}}}, "notes": {"on all the methods": ["Charges from +3 to −3 were calculated, in a supercell of 96 atoms whose images lie 10.1 Å apart. There, at one mean-value k-point, away from Γ, VASP relaxed 111 defect structures with PBEsol, and then, with r²SCAN, the best at each charge that the defect held. A relaxation stops, often at its first step in the second functional, once it is predicted to gain under 4 meV more in the first or 8 meV in the second (16 after its first step), and that gain is counted. One that runs out of steps may have up to 50 meV left. The size correction (after Kumagai and Oba) uses a static permittivity of 9.8 to 10.4 by axis. Of the structures in PBEsol, 40 began from random distortions on the reported site, at charges of +3, +2, +1, 0, −1 and −2. Where PBEsol left other forms near the best there, the lowest few were relaxed in r²SCAN too. That stage found no clearly lower state that is counted. Since the first supercell's size can decide between close structures, one more of them, at a charge of +1, was relaxed in r²SCAN in a larger one too. No clearly lower state came of that. Each of two sites of C had its own search through the charges. The numbers here are for the site C2, on which the defect costs least in PBEsol at a charge of −3.", "The levels on the other site are only for information, and are from r²SCAN's energies in the first supercell, counted from HSE06's valence-band top. On C1 it costs 0.23 eV less in mid-gap, and has (+3/+2) at 1.58 eV; (+2/+1) at 1.97 eV; (+1/0) at 2.40 eV; (0/−1) at 2.94 eV.", "No charge more positive than +3 was calculated, though it may reach one, so a level may be missing, and the formation energy too high.", "Only the nearest neighbours are listed, so longer bonds may be left out.", "An element's sites are numbered in the order in which the structure lists them.", "Every value leaves out spin–orbit coupling, which in r²SCAN hardly changes the host's gap.", "The host was relaxed with its symmetry kept. On a coarser k-mesh that both codes took, VASP's gap with the supercell's PAW files differs from our DFT code's in HSE06 by +0.004 eV (+0.1%), and in DD-RSH-CAM by +0.027 eV (+0.8%).", "DD-RSH-CAM's share of exact exchange comes from the electronic permittivity in r²SCAN, and wasn't made self-consistent. Fitted to the screening in the random-phase approximation on r²SCAN's bands, its inverse range is 1.45 Å⁻¹.", "The search can still miss a lower structure. In 91 settled defects of a random sample, twelve further random starting structures at each charge that they held lowered the least energy at some Fermi level by over 0.1 eV in 11, in r²SCAN's first supercell. The median of those falls was 0.4 eV (17% of the gap), and the largest 1.9 eV. Counting unstable charges too, 27 of 424 states fell by over 0.1 eV. This record's values include no such further random structures.", "To scale any error here, 0.1 eV is 3.2% of this crystal's gap in HSE06. The tests and other runs of ours that the methods' notes cite mostly used earlier builds of the programs."], "on r²SCAN": ["Aligned by the mean electrostatic potential, HSE06's valence-band top lies 0.48 eV below r²SCAN's, and its conduction-band bottom 0.05 eV above r²SCAN's, whose gap is 2.61 eV with the supercell's settings. Unless it is said below, a deep level stays put while those edges move, so its depth changes by that edge's shift.", "With r²SCAN, VASP also relaxed the states that are stable or nearly so in a larger supercell, of 184 atoms whose images lie 13.0 Å apart, and corrected them likewise. That changed their energies by −0.15 eV at +3, −0.11 eV at +2, −0.05 eV at +1, +0.07 eV at 0, +0.05 eV at 0 with the electron trapped and +0.12 eV at −1. The results include those changes, while the structures and the relaxation that follows a capture are the first cell's. Any other charge takes the change of the nearest one that was repeated without a trapped carrier. Counting from the valence-band top, the first cell alone gave (+3/+2) at 1.13 eV; (+2/+1) at 1.70 eV; (+1/0) at 2.07 eV; (0/−1) unsettled at 2.99 eV. Not all of that is settled. A still larger cell might move the formation energy by up to as much again, either way.", "The charges' crossing (+1/−1) lies 2.62 eV above the valence-band top.", "At a charge of −1, it has 4 Si at 2.28 to 2.33 Å, where C had 4 Si at 1.89 Å, and lies 0.3 Å off the site, and one Si atom has moved 0.8 Å away from the defect's site. At a charge of +1, it has 4 Si at 2.23 to 2.31 Å, where C had 4 Si at 1.89 Å, and lies 0.3 Å off the site. At a charge of +2, with one unpaired electron and 58% of the atoms' spin on one Si and one Ag, it has 4 Si at 2.27 to 2.31 Å, where C had 4 Si at 1.89 Å. At a charge of +3, it has 4 Si at 2.31 Å, where C had 4 Si at 1.89 Å. At a charge of 0 the defect has the localised electron. 31% of its orbital is on one Ag, with 28% in all on two Si nearby. The Ag's 4 bonds to Si, of 2.23 to 2.31 Å, change by between −0.01 and +0.07 Å. The Ag moves 0.22 Å relative to those neighbours. Three other bonds of 2.67 to 2.72 Å, each between two Si, shorten by between 0.20 and 0.25 Å.", "At a charge of +1 the defect can capture a hole from the valence-band top, which frees 1.76 eV. The atoms then move, by 3.4 amu^½ Å in mass-weighted distance, and give 0.25 eV to phonons, so the emission peaks at 1.51 eV. Of that relaxation, 0.09 eV is the correction for the cell's size, mostly for the ions' polarisation beyond it. The motion and its forces are only those within the cell. By the forces that set off that motion, the phonons' mean energy is 74 meV. That makes the band 0.32 eV wide at half its height in the cold, and 0.34 eV at 300 K. The two states' parabolas cross 2.3 eV up, which is the classical barrier to capture without light. Any error in HSE06's gap passes into these energies. Stiff modes rule the phonons' mean energy, and far softer ones the atoms' motion, so that Huang–Rhys factor can't be trusted. This isn't the light of a transition within Ag's own d or f shells, which wasn't calculated. In our tests of an earlier version of this method in GaN, emission peaks were 0.15 to 0.9 eV too low, or 4 to 26% of its gap.", "Where Ag has a partly filled d or f shell, its levels are less sure, since r²SCAN misplaces such a shell. The spin isn't settled, since in the first supercell, with two unpaired electrons the charge of +1 lies only about 0.06 eV higher than with none. No sure result came of the search for a distortion that traps an electron at a charge of +1, so a lower state at a charge of 0 may have been missed.", "These further numbers aren't settled. At a charge of 0 the search for a trapped electron found one that is bound by 1.06 eV, but its level reached the gap's other edge, where this method can't follow it. The distortion that traps the electron costs 0.33 eV, so that its light would peak at 1.75 eV.", "At a charge of 0 the electron is loosely trapped. In our tests such ones came out up to 1.1 eV deeper than in HSE06, so that charge's energy and levels aren't settled. That charge may be the lowest in mid-gap, so the energy there isn't settled.", "These numbers aren't settled, and are only for information. The charges that came out stable are +3, +2, +1, 0 and −1. With the Fermi level at the valence-band top, the formation energy came out at 8.02 eV at a charge of 0. A localised carrier's energy is from an orbital of the distorted cell without it, and moves with its band edge from r²SCAN to HSE06. Counted from the valence-band top, the runs put the level (+1/0) at 2.17 eV and the level (0/−1) at 3.06 eV. In mid-gap the formation energy came out at 7.23 eV.", "With the Fermi level at the valence-band top, the formation energy is 18.58 eV at a charge of −3. By these runs that charge is never stable, and in a larger cell the defect may not keep it.", "The supercell's shape and volume were held, and the strain around this Ag reaches its images, so the formation energies may be too high or too low.", "The size correction reaches 2.1 eV in the first supercell, so the energy at a charge of +3 is less sure. HSE06 often makes so wide a gap too narrow, by a few tenths of an eV or, in the widest, by over 2 eV, so levels may lie further from one edge or both than is given, and one just inside the true gap may be missed. The edges' error also passes into the formation energies of charged states, and of those with a shallow or localised carrier.", "The chemical potentials rest on energies at 0 K in r²SCAN, by our DFT code, of the elements, the host and any competing phases, each relaxed within its symmetry and searched for lower magnetic states in small cells. Those phases were picked from lists of known and predicted crystals by earlier calculations and learned potentials' estimates, so one may have been missed. Unmeasured cells that seem to be only the host with a little of the guest weren't counted."], "on HSE06": ["Our DFT code then relaxed the perfect cell and eleven of the defect's structures in HSE06, on the same lattice. The perfect cell's atoms hardly moved. The valence-band top and the gap of 3.14 eV are HSE06's by our DFT code for the crystal's own cell, whose atoms were relaxed likewise, but on a k-mesh and with its symmetry kept. That hardly changed the gap.", "At each structure's end our DFT code searched for a lower electronic state, with the net spin free. The atoms were held in that search, so it can miss a state that is lower only once they have moved. For the states that count it found none more than 0.03 eV lower.", "With r²SCAN, VASP also relaxed the states that are stable or nearly so in a larger supercell, of 184 atoms whose images lie 13.0 Å apart, and corrected them likewise. That changed their energies by −0.15 eV at +3, −0.11 eV at +2, −0.05 eV at +1, +0.05 eV at 0 and +0.12 eV at −1. HSE06 wasn't run in that cell, and its energies at those charges are given the same changes. Any other charge takes the change of the nearest one that was repeated without a trapped carrier. Where its own electron is spread and not trapped, that state takes the change of the one without it.", "As the Fermi level rises through the gap, the defect's charge goes from +3 to +2, then +1, then 0, then −1. (+3/+2) lies 1.10 eV above the valence-band top and 2.04 eV below the conduction-band bottom. (+2/+1) lies 1.63 eV above the valence-band top and 1.51 eV below the conduction-band bottom. (+1/0) lies 2.31 eV above the valence-band top and 0.83 eV below the conduction-band bottom. (0/−1) lies 2.73 eV above the valence-band top and 0.41 eV below the conduction-band bottom.", "Counting from the valence-band top, the study from r²SCAN's energies, in the same gap, has (+3/+2) at 1.17 eV; (+2/+1) at 1.76 eV; (+1/0) at 2.17 eV; (0/−1) unsettled at 3.06 eV. That study's energy at a charge of 0 isn't plain r²SCAN's, whose self-interaction tends to spread a carrier. The trapped electron's energy is taken from its orbital, as calculated in the same structure without that carrier. Not all of that study's levels are settled.", "At a charge of −1, it has 4 Si at 2.28 to 2.33 Å, where C had 4 Si at 1.89 Å, and lies 0.4 Å off the site, and one Si atom has moved 0.8 Å away from the defect's site. At a charge of 0, with one unpaired electron and 36% of the atoms' spin on one Si and one Ag, it has 4 Si at 2.32 Å and 2 C at 2.74 to 2.78 Å, where C had 4 Si at 1.89 Å, and lies 0.4 Å off the site, and one Si atom has moved 0.9 Å away from the defect's site. At a charge of +1, it has 4 Si at 2.22 to 2.33 Å, where C had 4 Si at 1.89 Å, and lies 0.3 Å off the site. At a charge of +2, with one unpaired electron and 38% of the atoms' spin on one Si and one Ag, it has 4 Si at 2.28 to 2.32 Å, where C had 4 Si at 1.89 Å. At a charge of +3, it has 4 Si at 2.33 Å, where C had 4 Si at 1.89 Å.", "The defect's own relaxation in HSE06 gained 0.01 eV at +3, 0.01 eV at +2, 0.02 eV at +1, 0.03 eV at 0, 0.02 eV at −1, 0.01 eV at −2 and 0.01 eV at −3. With self-interaction taken out, the study in r²SCAN traps an electron 0.97 eV from the conduction-band bottom, at a charge of 0. Methods can differ by half an eV or more on such a carrier, even on one structure.", "At a charge of +1 the defect can capture a hole from the valence-band top, which frees 1.63 eV. The atoms then move, by 3.5 amu^½ Å in mass-weighted distance, and give 0.26 eV to phonons, so the emission peaks at 1.37 eV. Of that relaxation, 0.09 eV is the correction for the cell's size, mostly for the ions' polarisation beyond it. The motion and its forces are only those within the cell. By the forces that set off that motion, the phonons' mean energy is 75 meV. That makes the band 0.33 eV wide at half its height in the cold, and 0.35 eV at 300 K. The two states' parabolas cross 1.8 eV up, which is the classical barrier to capture without light. Any error in HSE06's gap passes into these energies. Stiff modes rule the phonons' mean energy, and far softer ones the atoms' motion, so that Huang–Rhys factor can't be trusted. This isn't the light of a transition within Ag's own d or f shells, which wasn't calculated. This hybrid's light, as it's calculated here, wasn't checked against measurement.", "Where Ag has a partly filled d or f shell, its levels are less sure, since its starting structures and spins come from semilocal functionals, and a hybrid too can misplace such a shell. No sure result came of the search for a distortion that traps an electron at a charge of +1, so a lower state at a charge of 0 may have been missed.", "HSE06 often makes so wide a gap too narrow, by a few tenths of an eV or, in the widest, by over 2 eV, so levels may lie further from one edge or both than is given, and one just inside the true gap may be missed."], "on DD-RSH-CAM": ["Our DFT code then relaxed the perfect cell and eleven of the defect's structures in DD-RSH-CAM, on the same lattice. The perfect cell's atoms hardly moved. The valence-band top and the gap of 3.34 eV are DD-RSH-CAM's by our DFT code for the crystal's own cell, whose atoms were relaxed likewise, but on a k-mesh and with its symmetry kept. That hardly changed the gap. DD-RSH-CAM's share of exact exchange falls from 100% at short range to 15% at long range, which is the inverse of the crystal's electronic permittivity, and is half way between at 0.3 Å.", "At each structure's end our DFT code searched for a lower electronic state, with the net spin free. The atoms were held in that search, so it can miss a state that is lower only once they have moved. For the states that count it found none more than 0.03 eV lower.", "With r²SCAN, VASP also relaxed the states that are stable or nearly so in a larger supercell, of 184 atoms whose images lie 13.0 Å apart, and corrected them likewise. That changed their energies by −0.15 eV at +3, −0.11 eV at +2, −0.05 eV at +1, +0.05 eV at 0 and +0.12 eV at −1. DD-RSH-CAM wasn't run in that cell, and its energies at those charges are given the same changes. Any other charge takes the change of the nearest one that was repeated without a trapped carrier. Where its own electron is spread and not trapped, that state takes the change of the one without it.", "As the Fermi level rises through the gap, the defect's charge goes from +3 to +2, then +1, then 0, then −1. (+3/+2) lies 1.27 eV above the valence-band top and 2.07 eV below the conduction-band bottom. (+2/+1) lies 1.81 eV above the valence-band top and 1.53 eV below the conduction-band bottom. (+1/0) lies 2.40 eV above the valence-band top and 0.94 eV below the conduction-band bottom. (0/−1) lies 2.87 eV above the valence-band top and 0.47 eV below the conduction-band bottom.", "Counting from the valence-band top, the study from r²SCAN's energies, in HSE06's gap of 3.1 eV, has (+3/+2) at 1.17 eV; (+2/+1) at 1.76 eV; (+1/0) at 2.17 eV; (0/−1) unsettled at 3.06 eV. That puts (+3/+2) 1.96 eV, (+2/+1) 1.38 eV and (+1/0) 0.97 eV below HSE06's conduction-band bottom. That study's energy at a charge of 0 isn't plain r²SCAN's, whose self-interaction tends to spread a carrier. The trapped electron's energy is taken from its orbital, as calculated in the same structure without that carrier. Not all of that study's levels are settled.", "At a charge of −1, it has 4 Si at 2.29 to 2.33 Å, where C had 4 Si at 1.89 Å, and lies 0.4 Å off the site, and one Si atom has moved 0.8 Å away from the defect's site. At a charge of 0, with one unpaired electron and 35% of the atoms' spin on one Si and one Ag, it has 4 Si at 2.33 Å and 2 C at 2.74 to 2.78 Å, where C had 4 Si at 1.89 Å, and lies 0.4 Å off the site, and one Si atom has moved 0.9 Å away from the defect's site. At a charge of +1, it has 4 Si at 2.24 to 2.34 Å, where C had 4 Si at 1.89 Å, and lies 0.3 Å off the site. At a charge of +2, with one unpaired electron and 36% of the atoms' spin on one Si and one Ag, it has 4 Si at 2.29 to 2.33 Å, where C had 4 Si at 1.89 Å. At a charge of +3, it has 4 Si at 2.33 Å, where C had 4 Si at 1.89 Å.", "The defect's own relaxation in DD-RSH-CAM gained 0.01 eV at +3, 0.02 eV at +2, 0.01 eV at +1, 0.03 eV at 0, 0.02 eV at −1, 0.02 eV at −2 and 0.02 eV at −3. With self-interaction taken out, the study in r²SCAN traps an electron 0.97 eV from the conduction-band bottom, at a charge of 0. Methods can differ by half an eV or more on such a carrier, even on one structure.", "At a charge of +1 the defect can capture a hole from the valence-band top, which frees 1.81 eV. The atoms then move, by 3.5 amu^½ Å in mass-weighted distance, and give 0.24 eV to phonons, so the emission peaks at 1.56 eV. Of that relaxation, 0.09 eV is the correction for the cell's size, mostly for the ions' polarisation beyond it. The motion and its forces are only those within the cell. By the forces that set off that motion, the phonons' mean energy is 73 meV. That makes the band 0.32 eV wide at half its height in the cold, and 0.33 eV at 300 K. The two states' parabolas cross 2.5 eV up, which is the classical barrier to capture without light. Any error in DD-RSH-CAM's gap passes into these energies. Stiff modes rule the phonons' mean energy, and far softer ones the atoms' motion, so that Huang–Rhys factor can't be trusted. This isn't the light of a transition within Ag's own d or f shells, which wasn't calculated. This hybrid's light, as it's calculated here, wasn't checked against measurement.", "Where Ag has a partly filled d or f shell, its levels are less sure, since its starting structures and spins come from semilocal functionals, and a hybrid too can misplace such a shell. No sure result came of the search for a distortion that traps an electron at a charge of +1, so a lower state at a charge of 0 may have been missed."]}, "run_times": ["HSE06 single point, with a search for lower states, in our DFT code (96 atoms): 147 s on 8 vCPUs (AMD EPYC).", "HSE06 relaxation, with a search for lower states, in our DFT code (96 atoms): 65 s on 8 vCPUs (AMD EPYC).", "HSE06 band edges of the host in our DFT code, 2 runs (8 atoms): 6 to 9 s each on 16 vCPUs (AMD EPYC).", "HSE06 relaxation of the host's own cell in our DFT code (8 atoms): 11 s on 8 vCPUs (AMD EPYC).", "HSE06 relaxation, with a search for lower states, in our DFT code, 11 runs (96 atoms): 13 to 63 s each on one H200.", "DD-RSH-CAM single point, with a search for lower states, in our DFT code (96 atoms): 237 s on 8 vCPUs (AMD EPYC).", "DD-RSH-CAM relaxation, with a search for lower states, in our DFT code (96 atoms): 75 s on 8 vCPUs (AMD EPYC).", "DD-RSH-CAM band edges of the host in our DFT code, 2 runs (8 atoms): 7 to 9 s each on 16 vCPUs (AMD EPYC).", "DD-RSH-CAM relaxation of the host's own cell in our DFT code (8 atoms): 19 s on 8 vCPUs (AMD EPYC).", "DD-RSH-CAM relaxation, with a search for lower states, in our DFT code, 11 runs (96 atoms): 21 to 93 s each on one H200.", "HSE06 single point, with a search for lower states, in our DFT code (96 atoms): 16 s on one H200.", "DD-RSH-CAM single point, with a search for lower states, in our DFT code (96 atoms): 24 s on one H200.", "HSE06 single point of a reference in our DFT code, 2 runs (1 to 4 atoms): 13 to 16 s each on 8 vCPUs (AMD EPYC).", "r²SCAN single point, with a search for lower states, in our DFT code, 6 runs (96 atoms): 41 to 102 s each on 8 vCPUs (AMD EPYC, Intel Xeon).", "r²SCAN single point of a reference in our DFT code, 2 runs (1 to 4 atoms): 4 to 5 s each on 8 vCPUs (AMD EPYC).", "G₀W₀ of the host in our DFT code (8 atoms): 13 s on 16 vCPUs (Intel Xeon).", "G₀W₀ of a doped supercell in our DFT code, 2 runs (96 atoms): 39 to 45 s each on 16 vCPUs (AMD EPYC)."]}